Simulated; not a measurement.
{"formula": "AlVO3", "space_group": "P2_1/m", "property": "magnetic ground state among collinear orders", "method": {"name": "r²SCAN+U (U = 1 eV on V)", "program": "dft", "known_error": "On oxides and halides with a U in our tests, it told rightly whether a magnet has a net moment or is an antiferromagnet in 158 of 184, missed measured ordered moments by 0.3 μB on average, and gave an order to 10 of 11 that really have none. Its competing phases and elements may have used one too. Put on one zero, their energies agreed within 0.13 meV per atom in nine of ten, but about one magnetic run in fifty ended in another state."}, "notes": ["The moments are spins alone, and a site's is that within a sphere whose radius is about 0.4 of its atom's shortest bond.", "In our tests on oxides, the gap in r²SCAN with a U missed measured ones by 0.5 eV on average, and was about as often too wide as too narrow."], "caution": "Some of these results are doubtful; see the notes after them.", "structure": {"cell": {"a": 5.028, "b": 3.107, "c": 7.105, "beta": 103.34}, "sites": [["Al", "2e", 0.1394, 0.25, 0.153], ["V", "2e", 0.2806, 0.25, 0.5867], ["O", "2e", 0.4559, 0.25, 0.3548], ["O", "2e", 0.8037, 0.25, 0.9485], ["O", "2e", 0.9592, 0.25, 0.3497]], "relaxed_in": "r²SCAN+U (U = 1 eV on V)", "starting_structure": "a calculated one from the Alexandria database"}, "values": {"magnetic_order": "antiferromagnetic", "kind_of_order_is_decided_in_this_method": true, "net_moment_μB_per_formula_unit": 0.0, "site_moments_μB": {"V": [1.55, -1.55]}, "list_of_orders": [{"order": "the ground state's order (spins opposed in all of the V–V pairs at 3.13 Å, half at 3.23 Å, none at 5.04 Å and none at 7.10 Å)", "energy_meV_per_magnetic_atom": -43}, {"order": "spins opposed in all of the V–V pairs at 3.13 Å, half at 3.23 Å, none at 5.04 Å and all at 7.10 Å", "energy_meV_per_magnetic_atom": -43}, {"order": "spins opposed in all of the V–V pairs at 3.13 Å, half at 3.23 Å, all at 5.04 Å and none at 7.10 Å", "energy_meV_per_magnetic_atom": -42}, {"order": "spins opposed in all of the V–V pairs at 3.13 Å, half at 3.23 Å, all at 5.04 Å and all at 7.10 Å", "energy_meV_per_magnetic_atom": -42}, {"order": "parallel spins", "energy_meV_per_magnetic_atom": 0}]}, "ground_state": {"method": "r²SCAN+U", "program": "dft", "energy_above_hull_meV_per_atom": 94}, "notes_on_the_results": {"notes": ["By their coarse meshes of k-points, the list's energies can be several meV off.", "Another structure of this formula, one from the Materials Project in space group R-3, lies 71 meV per atom below the crystal.", "Spins are opposed in all of the V–V pairs at 3.11 Å and in half at 3.17 Å. The spins form alternating (012) layers, 2.3 Å apart.", "This is the lowest state found from 13 collinear starts. The list's distances and energies, per V, are from rougher runs with fewer k-points, on the structure relaxed from parallel spins. With the two compared states relaxed and with the full k-points, this state lies 48 meV per V below parallel spins. The list leaves out further states, from −4.0 up.", "The electrons with a U may settle in several states, and this is the lowest that a search found in this cell."]}}